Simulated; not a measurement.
{"formula": "MgZr4S8", "space_group": "C2/m", "property": "band gap", "method": {"name": "HSE06, without phonons or spin–orbit coupling", "program": "dft", "known_error": "In our tests HSE06 closed several narrow gaps, of up to 0.3 eV, and an optical one of 0.75 eV. A zero can also be false where the real crystal has a lower symmetry."}, "notes": ["The calculation keeps the crystal's symmetry, so it could miss a gap that needs orbitals or charges to order, or atoms to pair."], "structure": {"cell": {"a": 12.571, "b": 7.282, "c": 8.795, "beta": 134.94}, "sites": [["Mg", "2a", 0, 0, 0], ["Zr", "4h", 0, 0.2568, 0.5], ["Zr", "4i", 0.265, 0, 0.5256], ["S", "4i", 0.0277, 0, 0.7319], ["S", "4i", 0.4573, 0, 0.2517], ["S", "8j", 0.2112, 0.2409, 0.2547]], "relaxed_in": "r²SCAN", "starting_structure": "a calculated one from the Alexandria database"}, "values": {"band_gap_eV": 0.0}, "ground_state": {"method": "r²SCAN", "program": "dft", "energy_above_hull_meV_per_atom": 19, "band_gap_eV": 0.0, "magnetic_order": "none"}, "run_times": {"this_property": ["HSE06 single point with band energies (13 atoms, 45 k-points, bands at 11 k-points): 26 s on 16 vCPUs (AMD EPYC)."]}}